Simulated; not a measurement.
{"formula": "Ta13Nb3", "space_group": "Amm2", "property": "Bader charges", "method": {"name": "r²SCAN, with Bader's analysis of the density", "program": "our DFT code", "known_error": "In our tests on over 100 crystals, our DFT code's and VASP's mean charges of an element differed by 0.01 e in the median, and by about 0.3 e at most, in perchlorates, where our DFT code's match a calculation with all the electrons."}, "notes": ["Sites are numbered by element in the order of the structure's list, and are given only where an element's atoms differ by 0.05 e or more.", "A Bader charge is not an oxidation state: in a salt it's usually smaller, and in an alloy it also counts how the atoms share the space.", "Our own script averages the atoms' charges, and gives any maximum of the density on a bond between two like atoms of a non-metal or metalloid to those atoms.", "Electrons between the atoms, as in an electride, count as an atom's unless the density has a maximum there.", "The values leave out spin–orbit coupling."], "structure": {"cell": {"a": 6.585, "b": 9.359, "c": 9.361}, "sites": [["Ta", "2a", 0, 0, 0], ["Ta", "2a", 0, 0, 0.4986], ["Ta", "2b", 0.5, 0, 0.0001], ["Ta", "4c", 0.2503, 0, 0.7489], ["Ta", "4d", 0, 0.2493, 0.2494], ["Ta", "4e", 0.5, 0.2493, 0.2493], ["Ta", "8f", 0.2504, 0.2497, 0.4993], ["Nb", "2b", 0.5, 0, 0.4984], ["Nb", "4c", 0.2504, 0, 0.2498]], "relaxed_in": "r²SCAN", "starting_structure": "a calculated one from the Alexandria database"}, "values": {"mean_charges_e": {"Ta": -0.03, "Nb": 0.14}, "charges_of_unlike_sites_e": {"Ta1": -0.01, "Ta2": -0.07, "Ta3": -0.01, "Ta4": 0.01, "Ta5": -0.01, "Ta6": -0.07, "Ta7": -0.05}, "mean_basin_volumes_Å3": {"Ta": 18.3, "Nb": 17.0}}, "ground_state": {"method": "r²SCAN", "program": "our DFT code", "energy_above_hull_meV_per_atom": 10, "magnetic_order": "none"}, "run_times": {"this_property": ["Our DFT code, r²SCAN single point with Bader charges (16 atoms, 320 k-points): 45 s on 16 vCPUs (AMD EPYC)."]}}